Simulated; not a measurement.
{"formula": "CaMg2ZnF8", "space_group": "Cmmm", "property": "elastic stiffness", "method": {"name": "r²SCAN, from the stresses under strains of about 1% with the atoms relaxed, at 0 K", "program": "dft", "known_error": "In our tests of r²SCAN on semiconductors and insulators without moments, the bulk modulus was typically 6% from the measured one (167 crystals), and the shear modulus 4%, mostly too high (57)."}, "notes": ["The constants are the independent ones, in Voigt's notation, with x along a and y in the plane of a and b.", "The first three moduli are a polycrystal's, as Hill's means of Reuss's and Voigt's bounds, and they give the sound speeds and the Debye temperature. The hydrostatic bulk modulus is a single crystal's, in the limit of zero pressure. The minimum conductivity is Cahill's estimate of what vibrations alone would carry in the same solid fully disordered, at high temperature, and isn't the crystal's.", "An elastically stable crystal can still have unstable vibrations.", "The remaining notes are on the crystal's structure and ground state.", "The gap of a halide in r²SCAN is typically 25 to 35% too narrow, by our tests."], "caution": "Some of these results are doubtful; see the notes after them.", "values": {"bulk_modulus_GPa": 97.2, "shear_modulus_GPa": 39.5, "young_modulus_GPa": 104, "poisson_ratio": 0.32, "elastically_stable": true, "elastic_constants_GPa": {"C11": 198, "C12": 20.8, "C13": 86.6, "C22": 191, "C23": 49.0, "C33": 178, "C44": 26.5, "C55": 52.6, "C66": 15.8}, "density_g_per_cm3": 3.47, "hydrostatic_bulk_modulus_GPa": 96.6, "bulk_modulus_bounds_GPa": [96.6, 97.7], "shear_modulus_bounds_GPa": [32.8, 46.3], "universal_anisotropy_index": 2.1, "bulk_over_shear_modulus": 2.46, "young_moduli_along_x_y_z_GPa": [156, 178, 131], "linear_compressibilities_along_x_y_z_per_TPa": [3.38, 4.13, 2.84], "longitudinal_sound_speed_km_per_s": 6.57, "transverse_sound_speed_km_per_s": 3.37, "mean_sound_speed_km_per_s": 3.78, "debye_temperature_K": 489, "minimum_lattice_thermal_conductivity_W_per_m_K": 1.4}, "structure": {"cell": {"a": 6.734, "b": 6.839, "c": 6.356}, "sites": [["Ca", "2a", 0, 0, 0], ["Mg", "4l", 0, 0.5, 0.2587], ["Zn", "2d", 0, 0, 0.5], ["F", "4i", 0, 0.3228, 0], ["F", "4j", 0, 0.3052, 0.5], ["F", "8o", 0.2081, 0, 0.2709]], "relaxed_in": "r²SCAN", "starting_structure": "a calculated one from the Alexandria database"}, "ground_state": {"method": "r²SCAN", "program": "dft", "energy_above_hull_meV_per_atom": 46, "magnetic_order": "none"}, "notes_on_the_results": {"notes": ["The crystal is so anisotropic that its polycrystal's shear modulus, and what follows from that, is only a rough guide."]}, "run_times": {"this_property": ["r²SCAN relaxation in a fixed cell for the elastic constants, 7 runs (12 atoms, 144 k-points): from 7 s (3 steps) to 12 s (4 steps) on 16 vCPUs (AMD EPYC), summing to 71 s."]}}